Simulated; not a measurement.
{"formula": "Ba2Pt4CuIn3", "space_group": "P-4m2", "property": "orbital make-up of the electronic states", "method": {"name": "r²SCAN, with Löwdin's projections of the states", "program": "our DFT code", "known_error": "In our tests on 61 crystals, our DFT code and VASP agreed within 0.05 eV on a centre and 1 point on a share nine times in ten, but another choice of orbitals often changes a share by 10 to 60% of itself, and typically moves a centre by 0.1 eV, or by 0.3 for an early metal's d and 0.7 for a metal's p."}, "notes": ["Our DFT code projects the states on free atoms' orbitals, made orthogonal by Löwdin's method, and our own script averages over energy, so counts and shares are approximate.", "A shell's centre is the mean energy of the middle 80% of its filled states, over all its element's atoms, and its marks are the means around their 10% and 90% points. Its count includes its share of the bonds, so a formally empty shell has one too.", "Energies are from the Fermi level, and states are counted down to −12 eV, or −17 for Ba 5p, In 5s and In 5p. A shell may have gaps between its marks, so its centre is a mean and needn't be a level. Weight in a distant band can pull a mark far out, and the centre too.", "Densities of states are of both spins, and are converged to about 5%, except beside narrow peaks and in dips. Those at the Fermi level are averaged over about 0.1 eV, so beside a steep edge they take in its tail.", "The rest of the states lies in shells that aren't named, such as most elements' outer s, or in no orbital, as between the atoms. Most metals' empty p shells aren't projected on, so their neighbours' counts and shares take in part of that weight.", "The empty d shell of Ba is projected on for the shares, and not for the counts.", "The d shell of Ba is wide enough to take in part of the neighbours' states, so its weight at the Fermi level can be too high.", "These states are calculated without spin–orbit coupling, which would split Ba 5p, In 5p and Pt 5d."], "values": {"filled_shells": {"Ba 5p": {"electrons_per_atom": 5.9, "centre_eV": -13.48, "lower_mark_eV": -13.6, "upper_mark_eV": -12.8}, "Pt 5d": {"electrons_per_atom": 9.2, "centre_eV": -2.93, "lower_mark_eV": -4.1, "upper_mark_eV": -1.6}, "Cu 3d": {"electrons_per_atom": 9.8, "centre_eV": -2.15, "lower_mark_eV": -3.3, "upper_mark_eV": -1.3}, "In 5s": {"electrons_per_atom": 1.4, "centre_eV": -5.81, "lower_mark_eV": -7.6, "upper_mark_eV": -1.2}, "In 5p": {"electrons_per_atom": 2.2, "centre_eV": -3.08, "lower_mark_eV": -6.7, "upper_mark_eV": -0.4}}, "states_at_the_fermi_level_per_eV_per_atom": 0.48, "mean_states_per_eV_per_atom_in_ranges_from_the_fermi_level": {"−1.5 to 0 eV": 0.53, "−0.3 to 0 eV": 0.44, "0 to 0.3 eV": 0.49, "0 to 1.5 eV": 0.52}, "shares_at_the_fermi_level_percent": {"In 5p": 36, "Pt 5d": 21, "Ba 5d": 19, "In 5s": 6, "Cu 3d": 2, "the rest": 15}, "states_at_the_fermi_level_per_eV_per_atom_of_its_element": {"Ba 5d": 0.45, "Pt 5d": 0.25, "Cu 3d": 0.11, "In 5s": 0.095, "In 5p": 0.57}}, "structure": {"cell": {"a": 4.688, "c": 10.671}, "sites": [["Ba", "2g", 0, 0.5, 0.2505], ["Pt", "1a", 0, 0, 0], ["Pt", "1b", 0.5, 0.5, 0], ["Pt", "2g", 0, 0.5, 0.6237], ["Cu", "1c", 0.5, 0.5, 0.5], ["In", "1d", 0, 0, 0.5], ["In", "2g", 0, 0.5, 0.8763]], "relaxed_in": "r²SCAN", "starting_structure": "a calculated one from the Alexandria database"}, "ground_state": {"method": "r²SCAN", "program": "our DFT code", "energy_above_hull_meV_per_atom": 69, "magnetic_order": "none"}, "notes_on_the_results": {"notes": ["Within 1.5 eV of the Fermi level the density of states, per eV and atom and averaged over about 0.1 eV, is highest (0.98) at the lower end of that range. Within 1.5 eV of the Fermi level it is lowest (0.36) at −0.65 eV."]}, "run_times": {"this_property": ["Our DFT code, r²SCAN single point with density of states, 2 runs (10 atoms, 256 k-points, 1,176-point k-mesh for the density of states): 53 to 57 s each on 16 vCPUs (Intel Xeon).", "Of these, the runs added for the analysis of the shells (methods run: r²SCAN) used 15 vCPU-minutes.", "Of these, the runs added for the analysis of the Fermi level (methods run: r²SCAN) used 14 vCPU-minutes.", "A calculation may also rest on runs that weren't added for it."]}}